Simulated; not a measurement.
{"formula": "AgBi4F13", "space_group": "I-4", "property": "refractive index and optical absorption", "method": {"name": "r²SCAN with spin–orbit coupling, by independent particles, with the shift that would give HSE06's gap without the coupling, and without excitons, local fields or phonons", "program": "dft", "known_error": "In our tests it missed 15 measured gaps of compounds of Tl, Pb or Bi by 0.4 eV on average, mostly too low, and eight refractive indices were 4% too high."}, "notes": ["Each transition is smeared by 0.1 eV, which limits how well an onset is placed.", "The remaining notes are on the crystal's structure and ground state.", "r²SCAN puts Cu's and Ag's filled d levels too high, so such a compound's gap is typically 1 to 2 eV too narrow, and can close.", "With spin–orbit coupling a gap in r²SCAN is usually too narrow, so it needn't be nearer the real one than the gap without."], "values": {"refractive_index_at_long_wavelengths": 1.82, "electronic_permittivity": 3.31, "refractive_index_at_589_nm": 1.85, "refractive_index_at_589_nm_by_polarisation": {"across c": 1.84, "along c": 1.86}, "birefringence_at_long_wavelengths": 0.014, "birefringence_at_589_nm": 0.017, "abbe_number": 39, "onset_of_direct_absorption_at_1_per_μm_eV": 4.87, "onset_above_band_gap_eV": 0.04, "onset_of_direct_absorption_at_10_per_μm_eV": 6.51, "direct_absorption_at_589_nm_per_μm": 0, "efficiency_of_an_ideal_solar_cell_0.5_μm_thick_by_direct_absorption_percent": 0.0}, "structure": {"cell": {"a": 9.093, "c": 6.043}, "sites": [["Ag", "2a", 0, 0, 0], ["Bi", "8g", 0.0618, 0.2976, 0.5095], ["F", "2c", 0, 0.5, 0.25], ["F", "8g", 0.0665, 0.3588, 0.8935], ["F", "8g", 0.0834, 0.8588, 0.6871], ["F", "8g", 0.1204, 0.7704, 0.2765]], "relaxed_in": "r²SCAN", "starting_structure": "a guess, made by putting other elements into another crystal's structure, and relaxing or resizing it with learned potentials"}, "ground_state": {"method": "r²SCAN", "program": "dft", "energy_above_hull_meV_per_atom": 0, "magnetic_order": "none"}, "notes_on_the_results": {"notes": ["Every transition is moved up by 1.36 eV, which without the coupling would make the least direct gap 5.74 eV, as in HSE06. The coupling narrows r²SCAN's least direct gap by 0.88 eV, to 3.51 eV, which the shift makes 4.87 eV. It narrows r²SCAN's band gap by 0.84 eV, and the same change turns the 5.66 eV in HSE06 into 4.83 eV.", "The polarisations' onsets lie close together: their spread, from where one reaches 1 per μm to where all do, is 0.02 eV.", "Up to 12 eV, the mean ε₂, smoothed, has peaks of 0.50 at 5.4 eV, 6.9 at 7.0 eV, 4.0 at 8.5 eV and 4.3 at 10.4 eV.", "Without the coupling, by the same functional and shift, absorption would reach 1 per μm at 5.74 eV, which is 0.08 eV above its band gap of 5.66 eV; the index at 589 nm would be 1.81; the Abbe number would be 48.2; a film's efficiency would be 0.0%."]}, "run_times": {"this_property": ["r²SCAN single point (18 atoms, 45 k-points): 11 s on 4 vCPUs (AMD EPYC).", "HSE06 single point with band energies (18 atoms, 3×3×3 k-mesh, bands at 6 k-points): 44 s on 16 vCPUs (AMD EPYC).", "r²SCAN+SOC single point with band energies (18 atoms, 45 k-points, with a search for the band edges over many further k-points): 28 s on 16 vCPUs (AMD EPYC).", "r²SCAN+SOC single point with independent-particle optics (18 atoms, 5×5×5 k-mesh, 15×15×15 k-mesh for the optics, 108 empty bands): 34 min on 32 vCPUs (AMD EPYC).", "r²SCAN single point with independent-particle optics (18 atoms, 5×5×5 k-mesh, 15×15×15 k-mesh for the optics, 54 empty bands): 8.4 min on 16 vCPUs (AMD EPYC).", "r²SCAN single point with independent-particle optics (18 atoms, 81 k-points, 54 empty bands): 6.5 min on 4 vCPUs (AMD EPYC).", "Together these used 21 vCPU-hours."]}}